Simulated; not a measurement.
{"formula": "MgWO4", "space_group": "P2/c", "property": "band gap", "method": {"name": "HSE06, without phonons or spin–orbit coupling, but for the values that name the coupling", "program": "dft"}, "notes": ["HSE06's band edges were sought on its k-mesh, at points where the ground state's bands lie at or near their edges, and where its own levels pointed to a narrower gap. So a place that symmetry doesn't fix is usually taken from those bands, and is only rough.", "The change that spin–orbit coupling makes to the gap is from HSE06 made self-consistent with it.", "Coordinates of k are in the reciprocal axes of the conventional cell.", "The remaining notes are on the crystal's structure and ground state.", "A crystal with this formula and space group has been made, but this one began from another, predicted structure, and needn't have the same arrangement of atoms."], "structure": {"cell": {"a": 5.428, "b": 5.452, "c": 5.526, "beta": 116.69}, "sites": [["Mg", "2e", 0, 0.1315, 0.25], ["W", "2f", 0.5, 0.6497, 0.25], ["O", "4g", 0.222, 0.1359, 0.6739], ["O", "4g", 0.3104, 0.3854, 0.349]], "relaxed_in": "r²SCAN", "starting_structure": "a calculated one from the Alexandria database"}, "values": {"band_gap_eV": 4.41, "gap_type": "indirect", "valence_top_at": "Γ", "conduction_bottom_at": "near k = (0.19, 0.5, −0.23)", "least_direct_gap_eV": 4.72, "least_direct_gap_at": "near k = (0, 0.32, 0)", "band_gap_with_spin_orbit_eV": 4.4, "least_direct_gap_with_spin_orbit_eV": 4.71}, "measured": ["Measured: band gap 4.06 eV (wolframite, direct, optical absorption).", "Measured: band gap 4.06 eV (wolframite, monoclinic).", "Measured: band gap 4.95 eV (77 K, excitation threshold of thermally stimulated luminescence)."], "ground_state": {"method": "r²SCAN", "program": "dft", "energy_above_hull_meV_per_atom": 51, "band_gap_eV": 3.38, "band_gap_with_spin_orbit_eV": 3.36, "magnetic_order": "none"}, "notes_on_the_results": {"notes": ["The remaining notes are on the crystal's structure and ground state.", "The crystal lies 51 meV per atom above another structure of this formula, a measured one (COD 9013903) in space group P2/c too but 10% smaller in volume."], "on_the_method": {"known_error": "In our tests on 35 oxides of early transition metals to which it gave over 4 eV, HSE06's gap was always wider than the measured one, mostly an edge of absorption, by 1.0 eV on average."}}, "run_times": {"this_property": ["HSE06 single point with band energies, 2 runs (12 atoms): 10 s (3×3×3 k-mesh, bands at 2 k-points) and 11 s (32 k-points, bands at 6 k-points) on 16 vCPUs (AMD EPYC).", "HSE06+SOC single point with band energies (12 atoms, 3×3×3 k-mesh, bands at 2 k-points): 61 s on 16 vCPUs (AMD EPYC).", "Together these used 22 vCPU-minutes."]}}